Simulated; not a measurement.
{"formula": "Cs2HfF6", "space_group": "P-3m1", "property": "relaxed structure and ground state", "method": {"name": "AM05", "program": "VASP 6.6.1", "in_general": "The crystal is relaxed with density functional theory in VASP, a plane-wave PAW code, using AM05, a GGA functional, with spin. DFT starts from a learned potential's guess (PET-MAD or PET-OMat) where that lies near the starting structure, and from the starting structure too where the guess goes far. A few collinear magnetic orders are tried wherever a moment survives, and the relaxation keeps the starting symmetry unless such an order lowers it. All this is at 0 K, for perfectly ordered crystals, without zero-point energy, spin–orbit coupling, a Hubbard U or long-range dispersion forces. VASP gives the energies, forces and stresses, and our own optimiser moves the atoms and the cell, with the stress corrected for the finite cutoff."}, "structure": {"cell": {"a": 6.437, "c": 5.165}, "sites": [["Cs", "2d", "1/3", "2/3", 0.3076], ["Hf", "1a", 0, 0, 0], ["F", "6i", 0.1497, 0.8503, 0.7843]], "relaxed_in": "AM05", "starting_structure": "a measured one from the Crystallography Open Database", "before_relaxation": {"space_group": "P-3m1", "cell": {"a": 6.39, "c": 5}, "sites": [["Cs", "2d", "1/3", "2/3", 0.308], ["Hf", "1a", 0, 0, 0], ["F", "6i", 0.16, 0.84, 0.802]]}}, "values": {"volume_Å3_per_atom": 20.59, "density_g_per_cm3": 5.0, "band_gap_eV": 7.34, "least_direct_gap_eV": 7.34, "magnetic_order": "none"}, "measured": ["Measured at an unlisted temperature: a = 6.390 Å and c = 5.000 Å (Bode and Teufer, Zeitschrift für anorganische und allgemeine Chemie 283, 18, 1956; COD 1534289). The relaxed volume is 4.8% larger. In the measured cell, the relaxed fractional coordinates put every atom within 0.15 Å of its measured place."], "notes_on_the_results": {"notes": ["Relaxed Cs₂HfF₆: space group P-3m1, 9 atoms in the primitive cell, 20.59 Å³ per atom, 5.00 g/cm³", "Neighbours: Cs has 12 F (3 at 3.20, 6 at 3.26 and 3 at 3.39 Å) [CsF₁₂ anticuboctahedron]. Hf has 6 F at 2.01 Å [HfF₆ octahedron]. F has 1 Hf at 2.01 Å and 4 Cs (1 at 3.20, 2 at 3.26 and 1 at 3.39 Å).", "DFT ends in this structure both from the starting structure and from a learned potential's guess.", "Elemental F couldn't be calculated in AM05, so there is no formation energy.", "Magnetism: no moments survive from a start with parallel spins.", "Band gap (AM05): 7.34 eV, direct, at Γ. The valence bands are as high at a point near k = (0, 0, 0.17), to within 0.01 eV. Here k is in the reciprocal axes of the conventional cell."]}, "run_times": {"this_calculation": ["VASP, AM05 single point, 3 runs (9 atoms): from 41 s (36 k-points, spin-polarised, light settings) to 2.4 min (150 k-points) on 16 vCPUs, summing to 5.2 min.", "The learned potential PET-OMat, finite-difference Hessian to precondition DFT's relaxation, 2 runs (9 atoms): 8 to 10 s each on 4 vCPUs (Intel Xeon).", "VASP, AM05 relaxation, 2 runs (9 atoms, 36 k-points): 2.3 min (4 steps) and 4.0 min (5 steps) on 16 vCPUs (AMD EPYC).", "VASP, AM05 single point with band energies (9 atoms, 60 k-points, bands at 73 k-points): 2.4 min on 16 vCPUs (Intel Xeon).", "Together these used 3.7 vCPU-hours."]}}